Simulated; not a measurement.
{"formula": "Sr3Al2P4", "space_group": "C2/c", "property": "dielectric response", "method": {"name": "r²SCAN perturbation theory, at 0 K", "program": "dft", "known_error": "In our tests against measurements, in r²SCAN, electronic permittivities of main-group and closed-shell compounds were typically 4% too high (65 crystals), and static ones under 20 were 4% off (85, mostly measured at room temperature)."}, "notes": ["The indices and the reflectance, at normal incidence, hold well below the gap and above the vibrations, and the polarisability is by Clausius and Mossotti's relation. A single permittivity is a mean over directions, and the single index and the reflectance follow from the mean electronic permittivity. The principal indices are listed lowest first, and the birefringence is their spread.", "Tensors have x along a and y in the plane of a and b, and a Born tensor is that of the atom at its site's listed position, with a row for each direction of the field. An element's sites are numbered in the structure's order.", "The listed frequencies are harmonic, at Γ and transverse, with each degenerate set given once. Stability away from Γ wasn't calculated.", "The remaining notes are on the crystal's structure and ground state.", "The gap in r²SCAN is typically 20 to 30% too narrow, by our tests."], "caution": "The crystal's structure or ground state is in some doubt; see the notes after the results.", "structure": {"cell": {"a": 13.198, "b": 10.184, "c": 6.682, "beta": 91.23}, "sites": [["Sr", "4e", 0, 0.0983, 0.25], ["Sr", "8f", 0.1225, 0.3692, 0.5427], ["Al", "8f", 0.2051, 0.1231, 0.9197], ["P", "8f", 0.1186, 0.3224, 0.0238], ["P", "8f", 0.1609, 0.0789, 0.579]], "relaxed_in": "r²SCAN", "starting_structure": "a calculated one from the Materials Project"}, "values": {"static_permittivity": 14.9, "electronic_permittivity": 7.29, "ionic_permittivity": 7.63, "refractive_index": 2.7, "principal_refractive_indices": [2.638, 2.702, 2.757], "birefringence": 0.119, "reflectance_below_the_gap": 0.211, "electronic_polarisability_Å3_per_formula_unit": 36.3, "static_permittivity_tensor": [[13.6, 0, 0.9], [0, 14.2, 0], [0.9, 0, 17.0]], "electronic_permittivity_tensor": [[7.01, 0, 0.12], [0, 7.6, 0], [0.12, 0, 7.25]], "born_charges_e": [{"site": "Sr1", "mean": 2.36, "tensor": [[3.07, 0, -0.13], [0, 1.79, 0], [0.3, 0, 2.21]]}, {"site": "Sr2", "mean": 2.51, "tensor": [[2.45, 0.29, -0.02], [0.3, 2.82, -0.14], [-0.08, -0.17, 2.26]]}, {"site": "Al", "mean": 2.2, "tensor": [[1.77, 0.16, 0.19], [0.47, 2.64, 0.39], [0.11, -0.11, 2.2]]}, {"site": "P1", "mean": -2.97, "tensor": [[-3.26, 0.11, 0.12], [-0.03, -3.21, -0.25], [0.08, -0.19, -2.42]]}, {"site": "P2", "mean": -2.92, "tensor": [[-2.49, 0.03, -0.22], [-0.05, -3.14, -0.31], [-0.26, -0.34, -3.14]]}], "infrared_active_frequencies_cm-1": [74, 79, 98, 99, 116, 121, 140, 144, 169, 169, 182, 187, 205, 236, 249, 253, 293, 300, 355, 356, 374, 382, 385, 392], "permittivity_that_each_adds": [0.03, 1.44, 0.03, 0.0, 0.3, 0.01, 1.02, 0.21, 0.73, 1.25, 0.09, 0.0, 0.1, 0.09, 0.32, 0.12, 0.1, 0.36, 0.04, 0.15, 0.36, 0.4, 0.49, 0.01], "other_optical_frequencies_cm-1": [63, 81, 89, 98, 112, 118, 126, 128, 133, 148, 157, 167, 190, 200, 211, 234, 242, 254, 264, 296, 306, 317, 326, 365, 381, 398, 410], "highest_polar_longitudinal_frequency_cm-1": 429}, "ground_state": {"method": "r²SCAN", "program": "dft", "energy_above_hull_meV_per_atom": 0, "magnetic_order": "none"}, "notes_on_the_results": {"notes": ["Of the 7.63 that the ions add to the mean permittivity, 1.44 comes from the vibration at 79 cm⁻¹ (kinetic energy 78% Sr and 15% P), 1.25 from that at 169 cm⁻¹ (44% P, 40% Sr and 16% Al) and 1.02 from that at 140 cm⁻¹ (50% Sr, 37% P and 13% Al). The polar vibrations' mean frequency, weighted by what each adds and taken over inverse squares, is 135 cm⁻¹.", "The lowest optical vibration's kinetic energy is 98% Sr, and the highest one's 51% Al and 49% P.", "The structure's symmetry forbids piezoelectricity.", "The remaining notes are on the crystal's structure and ground state.", "Learned potentials relaxed some other structures of this formula and put them higher, and DFT didn't calculate them, so one may still be lower."]}, "run_times": {"this_property": ["r²SCAN DFPT Γ-point phonons, permittivity and Born charges with their ground state (18 atoms, 32 k-points, 64-point k-mesh for the field's response in a reduced basis): 6.8 min on 16 vCPUs (AMD EPYC)."]}}